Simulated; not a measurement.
{"formula": "Nb4SiBi2", "space_group": "I4/mcm", "property": "electric field gradients and quadrupole couplings", "method": {"name": "r²SCAN", "program": "dft", "known_error": "In our tests on 74 crystals, 83 quadrupole couplings of various elements lay typically 10% from the measured ones, and within 25% four times in five, though small ones can be far off."}, "notes": ["The gradients are for atoms at rest. Vzz is the tensor's principal value of largest size. A coupling is the size of eQVzz/h, for the isotope's tabulated quadrupole moment Q (Stone, IAEA, INDC(NDS)-0833, 2021, and for Bi arXiv:2503.19488). The gradients are calculated with harder PAW data than usual, which can change the gradients at elements other than Bi by about a tenth.", "Spin–orbit coupling is left out, which can move the gradients at and beside Bi. In our tests it moved some heavy elements' by next to nothing, and Bi's in Bi₂Se₃ by over half."], "caution": "Some of these results are doubtful; see the notes after them.", "structure": {"cell": {"a": 10.652, "c": 4.933}, "sites": [["Nb", "16k", 0.0846, 0.1992, 0], ["Si", "4a", 0, 0, 0.25], ["Bi", "8h", 0.1374, 0.6374, 0]], "relaxed_in": "r²SCAN", "starting_structure": "a guess, made by putting other elements into another crystal's structure, and relaxing or resizing it with learned potentials"}, "values": {"sites": {"Nb": {"Vzz_1e21_V_per_m2": -4.45, "asymmetry": 0.99, "isotope": "93Nb", "quadrupole_coupling_size_MHz": 34.4, "highest_NQR_line_MHz": 5.25}, "Si": {"Vzz_1e21_V_per_m2": 3.16, "asymmetry": 0.0}, "Bi": {"Vzz_1e21_V_per_m2": 10.9, "asymmetry": 0.96, "Vzz_axis": "along c", "isotope": "209Bi", "quadrupole_coupling_size_MHz": 111, "highest_NQR_line_MHz": 17.0}}}, "ground_state": {"method": "r²SCAN", "program": "dft", "energy_above_hull_meV_per_atom": 0, "magnetic_order": "none"}, "notes_on_the_results": {"notes": ["By Löwdin's projections, Bi's p orbital along the axis of Vzz holds 1.15 electrons, and the two across it 1.16 each on average. These counts move charge from anions to cations, so they compare only between sites with like neighbours, and to about 0.03 electron. In our tests an imbalance of under 0.2 electron followed the gradient poorly.", "At Nb and Si, a coarser mesh of k-points may change the gradient by up to a quarter, or by 0.04 × 10²¹ V/m² where it is small.", "Where the asymmetry is near 1, Vzz's sign and axis say little."]}, "run_times": {"this_property": ["r²SCAN single point with electric field gradients (14 atoms, 648 k-points, 800 eV cutoff): 26 s on 16 vCPUs (AMD EPYC).", "r²SCAN single point with electric field gradients (14 atoms, 320 k-points, 800 eV cutoff): 45 s on 4 vCPUs (AMD EPYC).", "r²SCAN single point (14 atoms, 320 k-points): 32 s on 4 vCPUs (AMD EPYC).", "Together these used 12 vCPU-minutes."]}}